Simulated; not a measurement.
{"step": "MoCp(CO)2* → MoCp(CO)* + CO*", "abbreviations": {"Cp": "cyclopentadienyl, C5H5"}, "face": "Mo(111)", "about": "Part of a network of reactions for the thermal atomic layer deposition of Mo on itself. The slab was cut from the crystal at rev-vdW-DF2's lattice (a = 3.149 Å), and is 9.7 Å thick, with its lowest 50% of atoms held. In rev-vdW-DF2 its surface energy is 8% above that of the lowest face that was tried, (110). In rev-vdW-DF2's tests of this slab with Cl, CO and an adatom, a finer k-mesh than the energies' moved an energy of adsorption by up to 0.03 eV (1.5%), a wider cell (where the site was the same) by 0.010 eV (0.6%), and more held layers by 0.06 eV (3.7%), where the percentages are of those energies' mean size.", "method": "Plane-wave PAW DFT in our DFT code. rev-vdW-DF2 made the structures and vibrations, from starts that learned potentials proposed, and r²SCAN+rVV10, optB88-vdW and RPBE are single points on those structures. optB88-vdW is close kin to rev-vdW-DF2, so their agreement shows little, and RPBE has no dispersion, so it binds large fragments too weakly. A star marks what is adsorbed. Each fragment is alone in its cell on a clean face, where a film that grows is crowded and rough. Energies are electronic, with no zero-point energy unless they say so. The slab is Mo108, with its lowest 54 atoms held, in a cell of 1.55 nm² by 27.5 Å, with a dipole correction. Its k-mesh is 2×2 shifted for structures and 2×2 shifted for energies, which are extrapolated from a Gaussian smearing of 0.2 eV. Each energy had a search for lower electronic states. rev-vdW-DF2's also tested for a magnet, and the other methods have spin only where it found one. Wavenumbers are with the slab held still, so by the reduced mass the stretch of a bond to one of its atoms is too low, by up to about half where that atom is much the lighter. Reactants and products are each at their lowest found, and apart, from runs that aren't among those timed here. Atoms count as bonded within 1.22 times the sum of their covalent radii plus 0.1 Å, and hollows of different stacking aren't told apart.", "search": "The learned potential PET-MAD began 18 scans and 40 guesses with the bonds half made, and refined the lowest, which it also tried at 24 other places. Another learned potential climbed from 32 copies of the lowest tops. DFT tried 2 of the lowest paths, and a lower one may exist. Moves between sites and conformers are taken to be faster than the step. One calculator jumped between all these structures, which is the likely cause of any warning on its trajectory's energy.", "known_errors": ["Against 15 barriers of small molecules on Ru, Rh, Ir and NiAl, derived from measurements (three are those of functionals that match molecular beams, one of them RPBE), the mean absolute error was 0.41 eV (46% of the mean size) in rev-vdW-DF2, 0.50 (55%) in r²SCAN+rVV10, 0.35 (39%) in optB88-vdW and 0.16 (18%) in RPBE. On average rev-vdW-DF2 put the 7 from the gas 0.56 eV (77%) too low, the 5 splittings on the surface 0.29 eV (31%) too low and the 3 recombinations 0.28 eV (22%) too high. In rev-vdW-DF2, 29 differences between them of over 0.2 eV (0.87 on average) were 58% off, and 86% had the right sign. So rev-vdW-DF2 missed our pass mark (0.2 eV and 25%, with differences under 50% off and 85% right in sign). RPBE met it. Trends between faces are barely tested. No measured case had a halogen, a precursor or a large ligand, or was on Mo or a silicide.", "In all 26 whole reactions that were checked against tabulated enthalpies (of metal halides, carbonyls and RuO₄), all four methods put the way from the gaseous precursor to the film too far uphill, by a mean 1.6 to 1.9 eV a molecule (47% to 57% of the mean size). Their spread doesn't show this error, and how it's shared among the steps is unknown.", "A random 162 steps were searched again on PET-MAD alone, about three times as hard and from another seed. In rev-vdW-DF2 its top was over 0.1 eV lower (about 14% of a typical barrier) in 24, and that much higher in 11. Only 10 of the lower ones were converged saddles that lead to the products, and those were at most 0.5 eV lower.", "As a test of the program alone, VASP made r²SCAN+rVV10 single points on the same structures for 1099 steps of smaller fragments without spin. Its barriers differed from our DFT code's by a mean 0.004 eV (0.6% of their mean size), and by at most 0.03."], "outcome": "The top is a saddle that was converged on DFT's forces, with a negative curvature along its mode. DFT relaxations from its two sides gave the structures before and after it. Those could stop at 0.05 eV/Å, so either may be a shelf and no true minimum.", "top_above_the_reactants_eV": {"rev-vdW-DF2": 0.3, "r²SCAN+rVV10": 0.33, "optB88-vdW": 0.27, "RPBE": 0.12, "range": "0.21 eV, 82% of their mean size (0.06 eV without RPBE)"}, "reaction_energy_eV": {"rev-vdW-DF2": -0.07, "r²SCAN+rVV10": -0.07, "optB88-vdW": -0.15, "RPBE": -0.38, "range": "0.31 eV, 185% of their mean size (0.08 eV without RPBE)", "signs": "agree"}, "rates": {"about": "By transition-state theory, at kT/h over the highest in free energy of the top and the two sides, with no tunnelling, diffusion or count of equivalent paths. Where two fragments meet, a constant is per site, and is to be multiplied by both coverages. The adsorbate's atoms vibrate harmonically on a rigid slab, with imaginary modes and those under 50 cm⁻¹ raised to that, which understates the entropy of what is loosely bound.", "°C": [200, 300, 400], "forward": {"rev-vdW-DF2_zero_point_change_to_the_top_eV": -0.01, "rev-vdW-DF2_prefactor_over_the_top_at_300_°C_per_s": "3.2e+13", "log10_rate_constant_per_s": {"rev-vdW-DF2": [10.4, 11.0, 11.4], "r²SCAN+rVV10": [10.0, 10.7, 11.2], "optB88-vdW": [10.7, 11.3, 11.6], "RPBE": [12.4, 12.6, 12.8], "range": [2.4, 1.9, 1.6], "range_without_RPBE": [0.7, 0.6, 0.4]}}, "backward": {"rev-vdW-DF2_zero_point_change_to_the_top_eV": -0.06, "rev-vdW-DF2_prefactor_over_the_top_at_300_°C_per_s": "6.9e+11", "log10_rate_constant_per_s": {"rev-vdW-DF2": [8.5, 9.1, 9.5], "r²SCAN+rVV10": [8.1, 8.8, 9.3], "optB88-vdW": [8.0, 8.7, 9.1], "RPBE": [7.2, 8.0, 8.6], "range": [1.3, 1.1, 0.9], "range_without_RPBE": [0.5, 0.4, 0.4]}}}, "in_rev-vdW-DF2": {"apart": {"MoCp(CO)2*": "Mo to 7 Mo; C to 1 Mo (×2); C to 2 Mo (×4); O to 2 Mo (×2)", "MoCp(CO)*": "Mo to 7 Mo; C to 1 Mo (×6); O to 2 Mo", "CO*": "C to 4 Mo; O to 1 Mo"}, "along_the_path": {"before": {"eV_against_the_top_on_the_structures_mesh": 0.0, "parting_Mo1–C14_Å": 2.55, "bonded": "Mo to 7 Mo; C to 2 Mo (×4); C to 1 Mo (×2); O to 2 Mo"}, "top": {"eV_against_the_top_on_the_structures_mesh": 0.0, "parting_Mo1–C14_Å": 2.62, "bonded": "Mo to 7 Mo; C to 2 Mo (×4); C to 1 Mo (×2); O to 2 Mo"}, "after": {"eV_against_the_top_on_the_structures_mesh": -0.25, "parting_Mo1–C14_Å": 3.82, "bonded": "Mo to 7 Mo; C to 2 Mo (×3); C to 1 Mo (×2); O to 2 Mo; C to 4 Mo; O to 1 Mo"}}, "at_the_top": {"bonds_to_the_slab_Å": {"Mo1–Mo(s)": [2.6, 2.71, 2.77, 2.9, 2.93, 3.03, 3.19], "C2–Mo(s)": [2.35, 2.44], "C4–Mo(s)": [2.38], "C8–Mo(s)": [2.38], "C10–Mo(s)": [2.34, 2.46], "C12–Mo(s)": [2.07, 2.16], "O13–Mo(s)": [2.21, 2.25], "C14–Mo(s)": [2.0, 2.34]}, "own_bonds_Å": {"Mo1–C4": 2.43, "C2–C4": 1.49, "Mo1–C6": 2.16, "C4–C6": 1.45, "Mo1–C8": 2.47, "C6–C8": 1.45, "C2–C10": 1.5, "C8–C10": 1.5, "Mo1–C12": 2.13, "C12–O13": 1.32, "Mo1–C14": 2.62, "C14–O15": 1.21}, "bader_charge_e": -2.41, "bader_charges_e": {"Mo1": 0.68, "C2": -0.28, "C4": -0.26, "C6": -0.18, "C8": -0.27, "C10": -0.29, "C12": -0.09, "O13": -1.12, "C14": 0.31, "O15": -1.12}, "work_function_eV": {"clean": 4.27, "with_it": 4.18}, "d_band_centre_of_the_bonded_atoms_when_clean_eV": -0.16, "largest_move_of_a_slab_atom_Å": 0.35, "wavenumbers_cm-1": "11 63 120 136 141 164 175 199 216 278 288 292 298 346 368 372 387 413 531 538 565 670 698 722 751 763 835 846 877 909 952 998 1014 1076 1179 1213 1224 1293 1298 1641 2917 2932 3003 3024 3095", "structure_Å": "Mo1 0.00 0.00 1.01; C2 2.90 -0.89 1.61; H3 3.98 -0.91 1.83; C4 2.05 0.11 2.32; H5 2.47 0.99 2.82; C6 0.90 -0.59 2.88; H7 0.32 -0.25 3.74; C8 0.85 -1.92 2.31; H9 0.27 -2.71 2.80; C10 2.15 -2.19 1.60; H11 2.70 -3.11 1.87; C12 -0.68 2.00 1.28; O13 -0.09 3.18 1.42; C14 -2.46 -0.88 1.28; O15 -2.75 -0.51 2.39; Mo(s) 0.11 -0.18 -1.59; Mo(s) -2.09 -1.49 -0.59; Mo(s) 2.33 -1.46 -0.61; Mo(s) 0.15 2.40 -0.68; Mo(s) 2.43 1.02 0.16; Mo(s) 0.22 -2.77 0.18; Mo(s) -2.30 1.22 0.25; Mo(s) 0.07 4.93 0.09"}}, "notes": ["Whatever has over nine atoms other than H is in a wider cell than the rest. Each energy is taken against its own cell's clean slab."], "doubts": ["Some of these results are doubtful; see the notes after them."], "notes_on_the_results": {"doubts": ["MoCp(CO)* has a ring that lies on the slab, and holds its Mo by only one carbon, so it's well on the way to splitting.", "On a rigid slab the saddle has no imaginary mode, so its lowest one is left out of the rates."]}, "run_times": ["a search for a fragment's poses with the learned potential PET-MAD (123 atoms): 939 s on 16 vCPUs (AMD EPYC).", "a search for a step's saddles with the learned potential PET-MAD (123 atoms): 1,385 s on 16 vCPUs (AMD EPYC).", "rev-vdW-DF2 search for a saddle and its ends in our DFT code, with the learned potential PET-MAD choosing the steps, 2 runs (123 atoms): 1,660 to 1,958 s each on 16 vCPUs (AMD EPYC).", "rev-vdW-DF2 relaxation of a slab in our DFT code (108 atoms): 110 s on 16 vCPUs (AMD EPYC).", "rev-vdW-DF2 single point on a slab in our DFT code, with a search for lower electronic states, 3 runs (108 to 123 atoms): 54 to 933 s each on 16 vCPUs (AMD EPYC).", "r²SCAN+rVV10 single point on a slab in our DFT code, with a search for lower electronic states, 2 runs (108 to 123 atoms): 330 to 698 s each on 16 vCPUs (Intel Xeon).", "optB88-vdW single point on a slab in our DFT code, with a search for lower electronic states, 2 runs (108 to 123 atoms): 64 to 107 s each on 16 vCPUs (AMD EPYC).", "RPBE single point on a slab in our DFT code, with a search for lower electronic states, 2 runs (108 to 123 atoms): 70 to 196 s each on 16 vCPUs (AMD EPYC, Intel Xeon).", "searches for saddles and their ends with a learned potential, and not DFT (123 atoms): 32 s on one shared H100.", "rev-vdW-DF2 force constants of an adsorbate by finite differences in our DFT code, 3 runs (123 atoms): 1,121 to 3,647 s each on 16 vCPUs (AMD EPYC, Intel Xeon)."]}